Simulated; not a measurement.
{"formula": "RbCuC2", "space_group": "P4/mmm", "property": "spin–orbit splittings at the band edges", "method": {"name": "r²SCAN with spin–orbit coupling", "program": "dft", "known_error": "In our tests on 11 semiconductors with no atom heavier than tellurium, r²SCAN's split-off energies were typically 5% under the measured ones (in Carrier and Wei, arXiv:cond-mat/0403409), while its gaps are usually too narrow, and its spin splittings have had only one test against measurement (Sakano et al., arXiv:1205.3005)."}, "notes": ["The bands, and so the gap, were made self-consistent with spin–orbit coupling, with no atom moved.", "The crystal has an inversion, which with time reversal keeps every level twofold, so no band's spins are split.", "The remaining notes are on the crystal's structure and ground state.", "A real form can lie above another if it is made at high pressure or temperature. DFT can also misrank two forms, as r²SCAN puts rutile above anatase, and hcp Co above bcc.", "In an intermetallic compound, boride, carbide or silicide of a transition metal, the gap in r²SCAN can be too wide as well as too narrow."], "structure": {"cell": {"a": 4.504, "c": 4.905}, "sites": [["Rb", "1a", 0, 0, 0], ["Cu", "1d", 0.5, 0.5, 0.5], ["C", "2h", 0.5, 0.5, 0.1271]], "relaxed_in": "r²SCAN", "starting_structure": "a measured one from the Crystallography Open Database"}, "values": {"r²SCAN_gap_without_the_coupling_eV": 1.95, "r²SCAN_gap_with_the_coupling_eV": 1.9, "valence_top_at": "Z", "conduction_bottom_at": "A", "valence_spin_splitting_meV": 0, "valence_spin_splitting_coefficient_α_eV_Å": 0, "conduction_spin_splitting_meV": 0, "conduction_spin_splitting_coefficient_α_eV_Å": 0}, "ground_state": {"method": "r²SCAN", "program": "dft", "energy_above_hull_meV_per_atom": 271, "magnetic_order": "none"}, "notes_on_the_results": {"notes": ["Without the coupling, neither edge is a threefold level that lies clear of the other bands, so no split-off energy is given.", "The remaining notes are on the crystal's structure and ground state.", "Another structure of this formula, a measured one (COD 1536170) in space group P4_2/mmc, lies 7 meV per atom below the crystal."]}, "run_times": {"this_property": ["r²SCAN+SOC single point with band energies (4 atoms, 5×5×5 k-mesh, with a search for the band edges over many further k-points): 3 s on 16 vCPUs (AMD EPYC)."]}}